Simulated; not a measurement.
{"formula": "CuSnAs", "space_group": "P3m1", "property": "electric field gradients and quadrupole couplings", "method": {"name": "r²SCAN", "program": "dft", "known_error": "In our tests on 74 crystals, 83 quadrupole couplings of various elements lay typically 10% from the measured ones, and within 25% four times in five, though small ones can be far off."}, "notes": ["The gradients are for atoms at rest. Vzz is the tensor's principal value of largest size. A coupling is the size of eQVzz/h, for the isotope's tabulated quadrupole moment Q (Stone, IAEA, INDC(NDS)-0833, 2021).", "Spin–orbit coupling is left out, which can move the gradients at and beside Sn. In our tests it moved some heavy elements' by next to nothing, and Bi's in Bi₂Se₃ by over half.", "The remaining notes are on the crystal's structure and ground state.", "r²SCAN puts grey tin, the reference for Sn, about 0.1 eV per atom too far below white tin, the metal (against the real difference in Mehl et al., arXiv:2010.07168). So a metal's formation energy can be about 0.1 eV too high for each Sn atom, as our fit to measured intermetallics also finds, with a wide scatter. That changes its energy above the hull only where elemental Sn is a competing phase."], "caution": "Some of these results are doubtful; see the notes after them.", "values": {"sites": {"Cu": {"Vzz_1e21_V_per_m2": 5.44, "asymmetry": 0.0, "Vzz_axis": "along c", "isotope": "63Cu", "quadrupole_coupling_size_MHz": 29.0, "highest_NQR_line_MHz": 14.5}, "Sn": {"Vzz_1e21_V_per_m2": 3.25, "asymmetry": 0.0}, "As": {"Vzz_1e21_V_per_m2": 7.92, "asymmetry": 0.0, "isotope": "75As", "quadrupole_coupling_size_MHz": 59.5, "highest_NQR_line_MHz": 29.8}}}, "structure": {"cell": {"a": 4.047, "c": 4.443}, "sites": [["Cu", "1a", 0, 0, 0], ["Sn", "1b", "1/3", "2/3", 0.3425], ["As", "1c", "2/3", "1/3", 0.8859]], "relaxed_in": "r²SCAN", "starting_structure": "a calculated one from the Alexandria database"}, "ground_state": {"method": "r²SCAN", "program": "dft", "energy_above_hull_meV_per_atom": 153, "magnetic_order": "none"}, "notes_on_the_results": {"notes": ["By Löwdin's projections, Cu's d orbitals hold 9.69 electrons, and dxy + dx²−y² − (dxz + dyz)/2 − dz² is −0.06, with z along the axis of Vzz. These counts move charge from anions to cations, so they compare only between sites with like neighbours, and to about 0.03 electron. A positive imbalance makes Vzz more positive, but uneven p orbitals, which aren't counted, often outweigh it.", "At Sn and As, a coarser mesh of k-points may change the gradient by up to a quarter, or by 0.04 × 10²¹ V/m² where it is small."]}, "run_times": {"this_property": ["r²SCAN single point with electric field gradients (3 atoms, 18,000 k-points): 28 s on 16 vCPUs (AMD EPYC).", "r²SCAN single point with electric field gradients (3 atoms, 7,600 k-points): 43 s on 4 vCPUs (AMD EPYC).", "r²SCAN single point (3 atoms, 3,888 k-points): 30 s on 4 vCPUs (AMD EPYC).", "Together these used 12 vCPU-minutes."]}}